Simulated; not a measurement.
{"formula": "Ni8Ga2Sb", "space_group": "C2/m", "property": "relaxed structure and formation energy", "method": {"name": "r²SCAN", "program": "dft", "known_error": "On alloys and other crystals with few anions or none in our tests, it missed measured formation enthalpies by 0.05 eV per atom and volumes by 1.5% on average. Its competing phases and elements may have used any of our builds. Put on one zero, their energies agreed within 0.13 meV per atom in nine of ten, but about one magnetic run in fifty ended in another state."}, "notes": ["A learned potential took the relaxation's first steps, and DFT finished it. No distortion of lower symmetry was looked for, except any that an order of spins or orbitals brings, so the crystal may be unstable against one.", "The values with spin–orbit coupling rest on a further run, with no atom moved. All the others leave it out.", "The hull is built from a list of measured and predicted phases of these elements, in the same method. Most of those were relaxed by a learned potential and then loosely by DFT, which in a few left the potential's cell as it was.", "In our tests the cohesive energies of 22 transition metals missed by 0.4 eV per atom on average, and a compound carries its elements' errors in proportion.", "The states at the Fermi level are averaged over about 0.1 eV.", "A label such as Ni1 counts that element's sites, in the structure's order.", "Our list of phases has no other structure of this formula, so none was compared."], "structure": {"cell": {"a": 12.848, "b": 3.679, "c": 5.705, "beta": 106.53}, "sites": [["Ni", "4i", 0.0934, 0, 0.4671], ["Ni", "4i", 0.1817, 0, 0.9175], ["Ni", "4i", 0.3525, 0, 0.7948], ["Ni", "4i", 0.4587, 0, 0.2804], ["Ga", "4i", 0.2813, 0, 0.3451], ["Sb", "2a", 0, 0, 0]], "relaxed_in": "r²SCAN", "before_relaxation": {"source": "a calculated one from the Alexandria database", "space_group": "C2/m", "cell": {"a": 13.007, "b": 3.719, "c": 5.782, "beta": 106.63}, "sites": [["Ni", "4i", 0.0932, 0, 0.4667], ["Ni", "4i", 0.1813, 0, 0.9179], ["Ni", "4i", 0.3521, 0, 0.7943], ["Ni", "4i", 0.4591, 0, 0.2798], ["Ga", "4i", 0.2817, 0, 0.3445], ["Sb", "2a", 0, 0, 0]]}}, "values": {"formation_energy_eV_per_atom": -0.179, "energy_above_hull_meV_per_atom": 70, "cohesive_energy_eV_per_atom": 4.31, "band_gap_eV": 0.0, "states_at_fermi_level_per_eV_per_atom": 0.81, "unenhanced_sommerfeld_coefficient_mJ_per_K2_per_mol_of_atoms": 1.9, "density_g_per_cm3": 9.39, "volume_Å3_per_atom": 11.75, "magnetic_order": "none", "formation_energy_with_spin_orbit_eV_per_atom": -0.178, "band_gap_with_spin_orbit_eV": 0.0, "states_at_fermi_level_with_spin_orbit_per_eV_per_atom": 0.81, "dimensions_of_bonding": 3, "is_polar": false, "nearest_neighbours_Å": {"Ni–Ga": 2.41, "Ni–Sb": 2.51}, "neighbours": {"Ni1": "3 Ga (2 at 2.48 and 1 at 2.70 Å), 8 Ni at 2.50 to 2.59 Å and 1 Sb at 2.59 Å [cuboctahedron]", "Ni2": "3 Ga (1 at 2.41 and 2 at 2.50 Å), 8 Ni at 2.49 to 2.60 Å and 1 Sb at 2.51 Å [cuboctahedron]", "Ni3": "3 Ga (1 at 2.47 and 2 at 2.49 Å), 7 Ni at 2.49 to 2.72 Å and 2 Sb at 2.66 Å [cuboctahedron]", "Ni4": "1 Ga at 2.41 Å, 9 Ni at 2.43 to 2.72 Å and 2 Sb at 2.59 Å [cuboctahedron]", "Ga": "10 Ni at 2.41 to 2.70 Å and 2 Ga at 2.82 Å [cuboctahedron]", "Sb": "12 Ni (2 at 2.51, 6 at 2.59 and 4 at 2.66 Å) [cuboctahedron]"}, "shortest_distances_of_other_pairs_Å": {"Ga–Sb": 3.59, "Sb–Sb": 3.68}, "lowest_mixture_of_other_formulas": [{"formula": "Ni3Ga", "space_group": "Pm-3m", "share_of_atoms": 0.727, "formation_energy_eV_per_atom": -0.278, "structure_is_from": "the Materials Project"}, {"formula": "NiSb", "space_group": "P6_3/mmc", "share_of_atoms": 0.182, "formation_energy_eV_per_atom": -0.255, "structure_is_from": "the Materials Project"}, {"formula": "Ni", "share_of_atoms": 0.091}], "energy_above_that_mixture_meV_per_atom": 70}, "notes_on_the_results": {"notes": ["The formation energy is relative to ferromagnetic fcc Ni, α-Ga and rhombohedral Sb.", "No lower state came from starting with parallel or opposed spins."]}, "run_times": {"relaxation_and_ground_state": ["The learned potential PET-OMat, first guess at the structure, which DFT may not use (11 atoms): 11 s on 4 vCPUs (Intel Xeon).", "r²SCAN single point, 2 runs (11 atoms): 25 s (240 k-points, light settings) and 35 s (72 k-points, spin-polarised) on 4 vCPUs (Intel Xeon).", "r²SCAN single point, 17 runs (11 atoms): from 7 s to 31 s (both of those: 240 k-points, spin-polarised, light settings) on 16 vCPUs, summing to 4.4 min.", "r²SCAN relaxation (11 atoms, 336 k-points, 5 steps): 8 s on 16 vCPUs (AMD EPYC).", "r²SCAN single point with band energies (11 atoms, 384 k-points, bands at 483 k-points): 13 s on 16 vCPUs (AMD EPYC).", "r²SCAN single point with density of states (11 atoms, 196 k-points, 1,568-point k-mesh for the density of states): 17 s on 16 vCPUs (AMD EPYC).", "r²SCAN+SOC single point with density of states (11 atoms, 196 k-points, 1,568-point k-mesh for the density of states): 40 s on 16 vCPUs (AMD EPYC).", "Together these used 95 vCPU-minutes."]}}